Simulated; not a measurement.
{"material": "amorphous SiO₂/largely crystalline HfO₂ with an oxide layer of 75% Ga and 25% Sc", "family": "dipole layers between amorphous silica and largely crystalline hafnia", "design": {"dopant": "Sc", "codopant": "Ga", "share": 75}, "added_cations_1e14_per_cm2": {"Ga": 5.44, "Sc": 1.81}, "method": "Learned potentials made this structure. NEP89 quenched the two films, and PET-MAD relaxed them, and then, with every mass set to 25 u, melted the middle of the stack at 5000 K, held it at 3200 K for 4.5 ps, cooled it to 1400 K in 9 ps and then to 100 K, and relaxed it. r²SCAN at 500 eV (PAW, Γ point, dipole correction) then relaxed it for up to 12 steps, towards 0.12 eV/Å. Atoms tagged 0 stayed where the potentials put them, and those tagged 2 moved as one body. The undoped stacks' and crystalline oxides' values were calculated beforehand in the DFT code, with the same PAW files. A threshold shift is the vacuum step of a blank, which is the same stack with a layer of HfO₂, less this stack's.", "check_against_measurements": "This method missed its check: for six elements, differences between mean shifts were 0.32 V off, where 0.25 was allowed and predicting no change gives 0.44. That supports a large change's direction, and not its size. The other quantities are unchecked. No measured shift was compared for Ga. Measured with Sc alone, in other stacks: −0.05 V for a whole film of its oxide, with fixed charge taken out (Adachi et al., ECS Transactions 11(4), 157, 2007).", "limits": "There is no silicon channel, gate metal or fixed charge, and the layer was put at the interface by hand. The potentials have no explicit long-range electrostatics. PET-MAD's energies favour large dipoles more than r²SCAN's do, so it probably exaggerates differences between layers. The slab's free faces can set its gap. The melt's height is fixed by an assumed volume for each oxide, which the added thickness mostly repeats.", "note": "This is one small glass. Its step scatters from glass to glass by 0.6 to 1.2 V, depending on the layer, so only the mean of many is a prediction. A state's shares are as the DFT code divides it among the atoms, and another division would give other shares.", "zero_of_the_shifts": "The blank only adds HfO₂ to HfO₂, which should shift nothing, yet its vacuum step lies 0.26 ± 0.05 V from that of the stack with no layer, for an unknown cause. So the zero of these shifts is unsure by about that much, and those from the blank were mostly more negative than the measured ones.", "threshold_shift_of_all_cells_V": {"mean": 0.043, "standard_error": 0.068, "cells": 127, "mean_from_the_stack_with_no_layer": 0.308}, "r2SCAN": {"vacuum_step_hafnia_less_silica_eV": -1.881, "slab_gap_eV": 4.007, "highest_filled_state_shares": {"O": 0.95, "Si": 0.02, "Hf": 0.01, "Ga": 0.02, "Sc": 0.0}, "lowest_empty_state_shares": {"O": 0.38, "Si": 0.0, "Hf": 0.6, "Ga": 0.02, "Sc": 0.0}, "threshold_shift_V": 0.104, "largest_force_left_eV_per_angstrom": 0.09, "dopants": {"Ga": {"effective_coordination_number": 4.2, "oxygen_bond_angstrom": 1.866, "share_of_its_oxygens_on_Si": 0.54, "share_of_its_oxygens_on_Hf": 0.58}, "Sc": {"effective_coordination_number": 5.52, "oxygen_bond_angstrom": 2.127, "share_of_its_oxygens_on_Si": 0.8, "share_of_its_oxygens_on_Hf": 0.4}}, "Si_O_Si_bridges": 36, "oxygens_on_one_Si": 24, "O_O_bonds": 0}, "structure_from_the_learned_potentials": {"cell_angstrom": [10.5, 10.5, 29.0], "elements": "O O Si O Si Si Si O O O O Si O O O O O O O Si O Si O Si O Si Si O O Si O Si O O O O O Si O O Si O Si Si O O Si O O O O Si Si O O O Si O Si O O O O O O O O Si O Si Si O O O O O Hf O O Hf Hf Hf O O Hf O O O O O Hf O O Hf Hf Hf Hf O O O O O Hf O Hf O O O Hf O O O O O O O Hf Hf Hf Hf Hf O Hf Hf O O O O O O Hf O O Hf O O O Hf O O Hf O O O O Ga O O O O O Sc Ga Ga O O O Ga Ga Ga O Sc O O", "tags": "10101110010010010110101010010010010000111011101000000100111001110110001011212111111121122221121212111121122121122222111111212111111121111221111111111111111111111111", "positions_angstrom": [[3.311, 1.425, 10.049], [4.858, 1.587, 7.646], [4.984, 6.864, 9.538], [4.294, 5.002, 6.724], [0.21, 3.826, 11.258], [3.748, 0.709, 11.437], [8.003, 4.011, 15.501], [9.667, 4.363, 6.129], [8.791, 8.791, 8.272], [1.525, 4.565, 10.766], [9.619, 6.216, 7.792], [8.195, 3.984, 6.749], [4.128, 6.052, 10.584], [8.882, 0.385, 5.177], [7.023, 5.058, 6.393], [9.266, 4.42, 10.73], [2.601, 3.229, 5.913], [6.837, 9.802, 12.238], [7.908, 2.195, 10.501], [2.325, 1.642, 6.013], [7.559, 7.728, 14.115], [7.65, 1.052, 6.023], [8.938, 4.37, 16.837], [9.894, 7.629, 8.528], [6.565, 5.99, 12.528], [5.708, 5.776, 6.981], [1.197, 8.036, 6.252], [2.214, 5.564, 13.303], [0.794, 8.129, 7.85], [0.125, 5.529, 6.698], [4.611, 9.955, 10.874], [8.999, 10.402, 8.278], [2.305, 1.253, 7.617], [4.473, 4.351, 12.453], [0.942, 1.291, 5.271], [7.701, 0.554, 7.575], [5.988, 5.991, 8.569], [3.509, 1.893, 8.523], [4.311, 9.323, 17.54], [9.635, 9.047, 12.124], [6.034, 4.573, 12.003], [0.524, 9.231, 5.4], [5.577, 8.909, 11.615], [4.236, 0.421, 17.654], [0.279, 3.64, 12.912], [8.339, 3.732, 8.346], [1.497, 4.248, 13.844], [3.242, 3.494, 8.533], [4.696, 9.592, 7.089], [5.389, 7.23, 6.319], [7.774, 2.646, 5.97], [4.857, 0.524, 6.388], [4.173, 8.086, 6.997], [6.581, 4.324, 10.473], [3.883, 7.493, 8.491], [3.593, 0.827, 5.404], [8.001, 3.748, 9.942], [5.949, 1.448, 14.553], [10.404, 7.704, 11.655], [1.544, 5.079, 7.358], [6.196, 0.616, 5.49], [0.129, 2.27, 10.727], [4.748, 1.675, 12.254], [10.138, 7.423, 10.086], [0.556, 6.672, 5.632], [9.311, 0.207, 9.836], [1.54, 9.294, 17.277], [10.387, 0.167, 5.757], [2.803, 8.039, 6.136], [2.924, 4.26, 7.128], [9.295, 1.395, 10.904], [10.269, 0.291, 7.368], [5.098, 2.716, 20.549], [8.444, 1.132, 20.981], [6.125, 4.503, 21.999], [8.82, 0.606, 17.227], [1.85, 6.25, 22.976], [5.105, 6.284, 20.579], [9.308, 8.42, 17.106], [8.934, 7.907, 18.973], [5.554, 7.849, 14.812], [10.335, 9.804, 16.154], [3.242, 1.004, 16.51], [8.504, 7.93, 21.081], [9.535, 1.001, 22.754], [9.348, 2.742, 19.168], [6.225, 9.42, 15.604], [6.123, 1.003, 22.006], [8.321, 2.751, 23.1], [3.18, 8.001, 22.937], [7.013, 6.256, 21.381], [5.728, 1.052, 17.542], [9.822, 6.465, 12.49], [1.85, 9.747, 22.979], [4.145, 7.989, 21.118], [7.014, 2.752, 21.381], [0.883, 2.766, 19.613], [8.319, 6.245, 23.096], [7.953, 9.702, 19.442], [8.676, 4.92, 14.41], [3.445, 8.222, 15.037], [2.592, 3.008, 14.057], [9.537, 4.502, 22.741], [1.806, 6.251, 17.375], [5.012, 4.707, 17.393], [3.176, 0.999, 22.927], [0.099, 2.743, 22.037], [3.911, 3.618, 16.159], [7.014, 9.753, 21.384], [8.425, 4.459, 20.967], [2.654, 6.285, 21.134], [8.319, 9.747, 23.107], [0.098, 6.249, 22.04], [0.097, 9.747, 22.049], [6.123, 8.003, 22.008], [0.81, 4.496, 23.814], [4.153, 4.523, 20.972], [4.142, 0.992, 21.091], [1.736, 9.681, 19.248], [8.417, 4.556, 18.836], [2.119, 2.516, 16.023], [8.288, 2.416, 15.187], [9.536, 8.001, 22.749], [2.332, 8.89, 13.389], [3.178, 4.503, 22.926], [2.98, 7.878, 19.202], [2.515, 2.571, 21.013], [2.63, 9.747, 21.12], [3.359, 0.717, 19.063], [6.4, 4.207, 15.727], [3.159, 7.827, 16.994], [5.105, 9.739, 20.548], [0.81, 1.001, 23.823], [7.059, 0.67, 16.074], [4.775, 8.322, 12.932], [6.654, 3.405, 12.964], [0.934, 4.337, 15.363], [1.849, 2.748, 22.974], [0.809, 7.996, 23.821], [8.726, 10.36, 14.727], [1.445, 6.363, 19.406], [10.005, 5.953, 18.458], [3.746, 4.708, 18.971], [6.572, 4.024, 18.507], [2.628, 0.115, 12.451], [0.344, 4.99, 16.978], [4.881, 6.623, 16.531], [0.536, 1.311, 15.353], [5.936, 7.883, 10.412], [0.792, 9.081, 14.569], [7.571, 6.427, 19.325], [4.82, 3.13, 14.224], [8.976, 0.81, 19.075], [8.314, 9.218, 13.307], [0.9, 4.593, 20.138], [0.395, 8.137, 19.648], [0.389, 0.653, 19.373], [9.627, 1.571, 14.222], [8.231, 6.188, 13.252], [2.976, 5.239, 11.648], [1.506, 7.877, 11.936], [6.659, 1.443, 12.641], [8.967, 1.21, 12.51], [1.208, 3.313, 17.697]]}, "structure_after_r2SCAN": {"cell_angstrom": [10.5, 10.5, 29.0], "elements": "O O Si O Si Si Si O O O O Si O O O O O O O Si O Si O Si O Si Si O O Si O Si O O O O O Si O O Si O Si Si O O Si O O O O Si Si O O O Si O Si O O O O O O O O Si O Si Si O O O O O Hf O O Hf Hf Hf O O Hf O O O O O Hf O O Hf Hf Hf Hf O O O O O Hf O Hf O O O Hf O O O O O O O Hf Hf Hf Hf Hf O Hf Hf O O O O O O Hf O O Hf O O O Hf O O Hf O O O O Ga O O O O O Sc Ga Ga O O O Ga Ga Ga O Sc O O", "tags": "10101110010010010110101010010010010000111011101000000100111001110110001011212111111121122221121212111121122121122222111111212111111121111221111111111111111111111111", "positions_angstrom": [[3.352, 1.413, 10.048], [4.858, 1.587, 7.646], [5.026, 6.897, 9.521], [4.294, 5.002, 6.724], [0.341, 3.83, 11.133], [3.877, 0.646, 11.371], [8.194, 3.808, 15.355], [9.667, 4.363, 6.129], [8.791, 8.791, 8.272], [1.631, 4.61, 10.65], [9.619, 6.216, 7.792], [8.195, 3.984, 6.749], [4.238, 6.185, 10.683], [8.882, 0.385, 5.177], [7.023, 5.058, 6.393], [9.392, 4.454, 10.673], [2.601, 3.229, 5.913], [7.073, 9.755, 12.073], [7.99, 2.256, 10.511], [2.325, 1.642, 6.013], [7.819, 7.663, 13.968], [7.65, 1.052, 6.023], [9.142, 4.177, 16.676], [9.894, 7.629, 8.528], [6.551, 5.918, 12.817], [5.708, 5.776, 6.981], [1.197, 8.036, 6.252], [2.35, 5.443, 13.288], [0.794, 8.129, 7.85], [0.125, 5.529, 6.698], [4.83, 9.994, 10.735], [8.999, 10.402, 8.278], [2.305, 1.253, 7.617], [4.526, 4.257, 12.346], [0.942, 1.291, 5.271], [7.701, 0.554, 7.575], [5.988, 5.991, 8.569], [3.509, 1.893, 8.523], [4.487, 9.075, 17.357], [9.958, 9.021, 12.049], [6.09, 4.562, 12.05], [0.524, 9.231, 5.4], [5.77, 8.927, 11.48], [4.405, 0.171, 17.454], [0.451, 3.55, 12.756], [8.339, 3.732, 8.346], [1.652, 4.084, 13.727], [3.242, 3.494, 8.533], [4.696, 9.592, 7.089], [5.389, 7.23, 6.319], [7.774, 2.646, 5.97], [4.857, 0.524, 6.388], [4.173, 8.086, 6.997], [6.741, 4.49, 10.549], [3.883, 7.493, 8.491], [3.593, 0.827, 5.404], [8.086, 3.812, 9.948], [6.156, 1.256, 14.408], [10.601, 7.61, 11.59], [1.544, 5.079, 7.358], [6.196, 0.616, 5.49], [0.216, 2.298, 10.537], [4.872, 1.595, 12.218], [10.18, 7.355, 10.059], [0.556, 6.672, 5.632], [9.309, 0.208, 9.824], [1.737, 9.04, 17.1], [10.387, 0.167, 5.757], [2.803, 8.039, 6.136], [2.924, 4.26, 7.128], [9.4, 1.434, 10.828], [10.269, 0.291, 7.368], [5.286, 2.437, 20.374], [8.642, 0.848, 20.79], [6.323, 4.227, 21.798], [9.004, 0.338, 17.057], [2.048, 5.973, 22.775], [5.306, 6.01, 20.387], [9.53, 8.136, 16.914], [9.138, 7.631, 18.779], [5.766, 7.576, 14.56], [10.545, 9.546, 15.995], [3.42, 0.755, 16.3], [8.702, 7.648, 20.885], [9.733, 0.724, 22.552], [9.543, 2.478, 18.998], [6.375, 9.16, 15.424], [6.321, 0.726, 21.805], [8.519, 2.474, 22.899], [3.378, 7.725, 22.736], [7.211, 5.979, 21.18], [5.894, 0.81, 17.362], [9.985, 6.406, 12.452], [2.048, 9.47, 22.778], [4.344, 7.714, 20.919], [7.212, 2.475, 21.18], [1.085, 2.493, 19.447], [8.517, 5.969, 22.895], [8.158, 9.425, 19.258], [8.838, 4.716, 14.238], [3.659, 7.915, 14.843], [2.72, 2.819, 13.902], [9.735, 4.225, 22.54], [1.998, 6.0, 17.196], [5.229, 4.446, 17.215], [3.374, 0.722, 22.726], [0.297, 2.466, 21.836], [4.1, 3.37, 15.995], [7.212, 9.476, 21.183], [8.626, 4.194, 20.783], [2.856, 6.014, 20.947], [8.517, 9.47, 22.906], [0.296, 5.972, 21.839], [0.295, 9.47, 21.848], [6.321, 7.726, 21.807], [1.008, 4.22, 23.612], [4.356, 4.247, 20.779], [4.336, 0.713, 20.896], [1.94, 9.406, 19.061], [8.605, 4.282, 18.665], [2.292, 2.284, 15.869], [8.466, 2.22, 15.067], [9.733, 7.725, 22.548], [2.564, 8.688, 13.252], [3.376, 4.226, 22.724], [3.186, 7.602, 19.016], [2.714, 2.289, 20.826], [2.834, 9.471, 20.93], [3.539, 0.467, 18.868], [6.618, 4.023, 15.649], [3.387, 7.55, 16.803], [5.307, 9.461, 20.342], [1.008, 0.725, 23.622], [7.221, 0.394, 15.904], [4.97, 8.33, 12.782], [6.722, 3.324, 12.906], [1.079, 4.088, 15.237], [2.047, 2.472, 22.773], [1.007, 7.719, 23.62], [8.926, 10.18, 14.581], [1.651, 6.091, 19.233], [10.212, 5.694, 18.33], [3.938, 4.441, 18.792], [6.767, 3.73, 18.394], [2.797, -0.053, 12.353], [0.53, 4.764, 16.836], [5.087, 6.365, 16.375], [0.727, 1.079, 15.222], [6.099, 7.874, 10.302], [1.026, 8.86, 14.423], [7.76, 6.156, 19.126], [4.913, 2.89, 14.053], [9.175, 0.546, 18.888], [8.538, 9.115, 13.112], [1.106, 4.317, 19.977], [0.597, 7.875, 19.464], [0.579, 0.371, 19.195], [9.801, 1.369, 14.14], [8.404, 6.084, 13.211], [3.048, 5.251, 11.589], [1.724, 7.665, 11.798], [6.846, 1.377, 12.519], [9.138, 1.179, 12.421], [1.408, 3.064, 17.546]]}, "run_times": ["melt and quench of 2 cells with the learned potential PET-MAD, 64 runs (164 atoms): 2,055 to 5,384 s each on 4 vCPUs (AMD EPYC, Intel Xeon).", "r²SCAN relaxation, 128 runs (164 atoms): 103 to 858 s each on 16 vCPUs (AMD EPYC, Intel Xeon).", "HSE06 single point, 4 runs (164 atoms): 388 to 704 s each on 16 vCPUs (AMD EPYC, Intel Xeon)."]}